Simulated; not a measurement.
{"formula": "LiSb(BO3)2", "space_group": "P2_1/c", "property": "orbital make-up of the electronic states", "method": {"name": "r²SCAN, with Löwdin's projections of the states", "program": "our DFT code", "known_error": "In our tests on 61 crystals, our DFT code and VASP agreed within 0.05 eV on a centre and 1 point on a share nine times in ten, but another choice of orbitals often changes a share by 10 to 60% of itself, and typically moves a centre by 0.1 eV, or by 0.3 for an early metal's d and 0.7 for a metal's p."}, "notes": ["Our DFT code projects the states on free atoms' orbitals, made orthogonal by Löwdin's method, and our own script averages over energy, so counts and shares are approximate.", "A shell's centre is the mean energy of the middle 80% of its filled states, over all its element's atoms, and its marks are the means around their 10% and 90% points. Its count includes its share of the bonds, so a formally empty shell has one too.", "What a shell has below the lowest energy that is counted, as in the 2s bands of N, O and F, is left out, so its count can be short.", "Energies are from the valence-band top, and states are counted down to −12 eV, or −17 for Sb 5s. A shell may have gaps between its marks, so its centre is a mean and needn't be a level. Weight in a distant band can pull a mark far out, and the centre too.", "The shares of the highest filled and the lowest empty state are means over any states that are degenerate with them. Those within 0.3 eV can differ, since a flatter band nearby can outweigh that state.", "The rest of the states lies in shells that aren't named, such as most elements' outer s, or in no orbital, as between the atoms. Most metals' empty p shells aren't projected on, so their neighbours' counts and shares take in part of that weight.", "These states are calculated without spin–orbit coupling, which would split Sb 5p.", "The remaining notes are on the crystal's structure and ground state.", "The gap in r²SCAN is typically 20 to 30% too narrow, by our tests."], "structure": {"cell": {"a": 4.485, "b": 5.71, "c": 8.7, "beta": 117.87}, "sites": [["Li", "2a", 0, 0, 0], ["Sb", "2d", 0.5, 0, 0.5], ["B", "4e", 0.229, 0.1381, 0.7396], ["O", "4e", 0.0741, 0.6785, 0.9058], ["O", "4e", 0.264, 0.2027, 0.9004], ["O", "4e", 0.5014, 0.5491, 0.7742]], "relaxed_in": "r²SCAN", "starting_structure": "a calculated one from the Open Quantum Materials Database"}, "values": {"filled_shells": {"Sb 5s": {"electrons_per_atom": 0.7, "centre_eV": -9.08, "lower_mark_eV": -9.5, "upper_mark_eV": -5.3}, "Sb 5p": {"electrons_per_atom": 1.1, "centre_eV": -5.71, "lower_mark_eV": -7.0, "upper_mark_eV": -2.4}, "B 2p": {"electrons_per_atom": 1.0, "centre_eV": -4.63, "lower_mark_eV": -7.0, "upper_mark_eV": -2.5}, "O 2p": {"electrons_per_atom": 5.0, "centre_eV": -2.86, "lower_mark_eV": -6.7, "upper_mark_eV": -0.5}}, "shares_within_0.3_eV_of_the_valence_band_top_percent": {"O 2p": 98, "the rest": 1}, "shares_within_0.3_eV_of_the_conduction_band_bottom_percent": {"Sb 5s": 40, "O 2p": 28, "B 2p": 20, "the rest": 11}, "shares_of_the_highest_filled_state_percent": {"O 2p": 98, "the rest": 1}, "shares_of_the_lowest_empty_state_percent": {"Sb 5s": 41, "O 2p": 27, "B 2p": 22, "the rest": 10}}, "ground_state": {"method": "r²SCAN", "program": "our DFT code", "energy_above_hull_meV_per_atom": 39, "magnetic_order": "none"}, "run_times": {"this_property": ["Our DFT code, r²SCAN single point with density of states (20 atoms, 120 k-points, 1,040-point k-mesh for the density of states): 18 s on 16 vCPUs (AMD EPYC)."]}}